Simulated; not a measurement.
{"formula": "Cs2LaYSe4", "space_group": "P-3m1", "property": "spin–orbit splittings at the band edges", "method": {"name": "r²SCAN with spin–orbit coupling", "program": "dft", "known_error": "In our tests on 11 semiconductors with no atom heavier than tellurium, r²SCAN's split-off energies were typically 5% under the measured ones (in Carrier and Wei, arXiv:cond-mat/0403409), while its gaps are usually too narrow, and its spin splittings have had only one test against measurement (Sakano et al., arXiv:1205.3005)."}, "notes": ["The bands, and so the gap, were made self-consistent with spin–orbit coupling, with no atom moved.", "The crystal has an inversion, which with time reversal keeps every level twofold, so no band's spins are split.", "The remaining notes are on the crystal's structure and ground state.", "The gap in r²SCAN+rVV10 is typically 20 to 30% too narrow, by our tests."], "values": {"r²SCAN_gap_without_the_coupling_eV": 2.37, "r²SCAN_gap_with_the_coupling_eV": 2.24, "valence_top_at": "Γ", "conduction_bottom_at": "M", "valence_spin_splitting_meV": 0, "valence_spin_splitting_coefficient_α_eV_Å": 0, "conduction_spin_splitting_meV": 0, "conduction_spin_splitting_coefficient_α_eV_Å": 0}, "structure": {"cell": {"a": 4.331, "c": 16.627}, "sites": [["Cs", "2d", "1/3", "2/3", 0.2548], ["La", "1a", 0, 0, 0], ["Y", "1b", 0, 0, 0.5], ["Se", "2d", "1/3", "2/3", 0.5906], ["Se", "2d", "1/3", "2/3", 0.8997]], "relaxed_in": "r²SCAN+rVV10", "starting_structure": "a calculated one from the Open Quantum Materials Database"}, "ground_state": {"method": "r²SCAN+rVV10", "program": "dft", "energy_above_hull_meV_per_atom": 10, "magnetic_order": "none"}, "notes_on_the_results": {"notes": ["Without the coupling, neither edge is a threefold level that lies clear of the other bands, so no split-off energy is given."]}, "run_times": {"this_property": ["r²SCAN single point, 2 runs (8 atoms): 5 s (36 k-points) and 10 s (225 k-points) on 4 vCPUs (Intel Xeon).", "r²SCAN single point with band energies, 2 runs (8 atoms, 36 k-points): 15 s (bands at 50 k-points) and 22 s (bands at 26 k-points) on 4 vCPUs (Intel Xeon).", "r²SCAN+SOC single point with band energies (8 atoms, 36 k-points, with a search for the band edges over many further k-points): 8 s on 16 vCPUs (Intel Xeon).", "Together these used 5.6 vCPU-minutes."]}}